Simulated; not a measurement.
{"formula": "WMnAl", "space_group": "I4mm", "property": "magnetic ground state among collinear orders", "method": {"name": "r²SCAN", "program": "dft", "known_error": "On metals of V to Ni other than oxides and halides in our tests, it told rightly whether a magnet has a net moment or is an antiferromagnet in 82 of 96, made strong magnets' net moments 14% too large on average, and gave moments to 13 of 22 that have no magnetic order. Its competing phases and elements may have used any of our builds. Put on one zero, their energies agreed within 0.13 meV per atom in nine of ten, but about one magnetic run in fifty ended in another state."}, "notes": ["The moments are spins alone, and a site's is that within a sphere whose radius is about 0.4 of its atom's shortest bond.", "The values with spin–orbit coupling rest on a further run, with no atom moved and the spins started along c. All the others leave it out.", "Plain r²SCAN's moments in the antiferromagnetic metals that we tested were about right where the measured ones are large, but 1 to 2 μB too high where those are about 2 μB or less. Plain r²SCAN also gives moments, small or large, to many metals that have no magnetic order."], "caution": "Some of these results are doubtful; see the notes after them.", "structure": {"cell": {"a": 2.967, "c": 9.169}, "sites": [["W", "2a", 0, 0, 0], ["Mn", "2a", 0, 0, 0.3536], ["Al", "2a", 0, 0, 0.6911]], "relaxed_in": "r²SCAN", "starting_structure": "a calculated one from the Alexandria database"}, "values": {"magnetic_order": "antiferromagnetic", "kind_of_order_is_decided_in_this_method": false, "net_moment_μB_per_formula_unit": 0.0, "site_moments_μB": {"Mn": [0.53, -0.53]}, "with_spin_orbit": {"sizes_of_spin_moments_μB": {"Mn": 0.56}}, "without_it_on_the_same_k_points": {"sizes_of_spin_moments_μB": {"Mn": 0.58}}, "list_of_orders": [{"order": "the ground state's order (spins opposed in half of the Mn–Mn pairs at 2.96 Å)", "energy_meV_per_magnetic_atom": -0.1}, {"order": "no moments", "energy_meV_per_magnetic_atom": 0}]}, "ground_state": {"method": "r²SCAN", "program": "dft", "energy_above_hull_meV_per_atom": 206}, "notes_on_the_results": {"notes": ["By their coarse meshes of k-points, the list's energies can be several meV off.", "The magnetic order is undecided, since the lowest states are too close to rank with confidence. One of them has no moments, and the values are for another. Spins are opposed in half of the Mn–Mn pairs at 2.97 Å and in half at 4.20 Å. DFT often gives a metal weak moments that the real one lacks, so this one's may not be real.", "This is the lowest state found from 12 collinear starts. The list's distances and energies, per Mn, are from rougher runs with fewer k-points, on the structure relaxed from parallel spins. With the two compared states relaxed and with the full k-points, this state lies 54 meV per Mn below the state whose large Mn spins are parallel. Started afresh on this order's own structure, parallel spins relax to another state, which has no moments, and lies 1.0 meV per Mn above this one."]}}